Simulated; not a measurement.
{"formula": "Sc2AuSi2", "space_group": "P4/mbm", "property": "orbital make-up of the electronic states", "method": {"name": "r²SCAN, with Löwdin's projections of the states", "program": "our DFT code", "known_error": "In our tests on 61 crystals, our DFT code and VASP agreed within 0.05 eV on a centre and 1 point on a share nine times in ten, but another choice of orbitals often changes a share by 10 to 60% of itself, and typically moves a centre by 0.1 eV, or by 0.3 for an early metal's d and 0.7 for a metal's p."}, "notes": ["Our DFT code projects the states on free atoms' orbitals, made orthogonal by Löwdin's method, and our own script averages over energy, so counts and shares are approximate.", "A shell's centre is the mean energy of the middle 80% of its filled states, over all its element's atoms, and its marks are the means around their 10% and 90% points. Its count includes its share of the bonds, so a formally empty shell has one too.", "Energies are from the Fermi level, and states are counted down to −12 eV, or −17 for Sc 3d and Si 3p. A shell may have gaps between its marks, so its centre is a mean and needn't be a level. Weight in a distant band can pull a mark far out, and the centre too.", "Densities of states are of both spins, and are converged to about 5%, except beside narrow peaks and in dips. Those at the Fermi level are averaged over about 0.1 eV, so beside a steep edge they take in its tail.", "The rest of the states lies in shells that aren't named, such as most elements' outer s, or in no orbital, as between the atoms. Most metals' empty p shells aren't projected on, so their neighbours' counts and shares take in part of that weight.", "The d shell of Sc is wide enough to take in part of the neighbours' states, so its weight in the filled states and at the Fermi level can be too high.", "These states are calculated without spin–orbit coupling, which would split Au 5d."], "values": {"filled_shells": {"Sc 3d": {"electrons_per_atom": 2.0, "centre_eV": -1.98, "lower_mark_eV": -6.5, "upper_mark_eV": -0.2}, "Au 5d": {"electrons_per_atom": 9.5, "centre_eV": -5.56, "lower_mark_eV": -6.8, "upper_mark_eV": -3.9}, "Si 3p": {"electrons_per_atom": 3.2, "centre_eV": -3.57, "lower_mark_eV": -7.3, "upper_mark_eV": -1.0}}, "states_at_the_fermi_level_per_eV_per_atom": 0.47, "mean_states_per_eV_per_atom_in_ranges_from_the_fermi_level": {"−1.5 to 0 eV": 0.51, "−0.3 to 0 eV": 0.56, "0 to 0.3 eV": 0.42, "0 to 1.5 eV": 0.36}, "shares_at_the_fermi_level_percent": {"Sc 3d": 63, "Si 3p": 17, "Au 5d": 6, "the rest": 14}, "states_at_the_fermi_level_per_eV_per_atom_of_its_element": {"Sc 3d": 0.75, "Au 5d": 0.13, "Si 3p": 0.21}}, "structure": {"cell": {"a": 6.532, "c": 4.084}, "sites": [["Sc", "4g", 0.1718, 0.6718, 0], ["Au", "2b", 0, 0, 0.5], ["Si", "4h", 0.3728, 0.8728, 0.5]], "relaxed_in": "r²SCAN", "starting_structure": "a calculated one from the Alexandria database"}, "ground_state": {"method": "r²SCAN", "program": "our DFT code", "energy_above_hull_meV_per_atom": 11, "magnetic_order": "none"}, "notes_on_the_results": {"notes": ["Within 1.5 eV of the Fermi level the density of states, per eV and atom and averaged over about 0.1 eV, is highest (0.78) at the upper end of that range. Within 1.5 eV of the Fermi level it is lowest (0.18) at +0.50 eV."]}, "run_times": {"this_property": ["Our DFT code, r²SCAN single point with density of states (10 atoms, 324 k-points, 1,600-point k-mesh for the density of states): 13 s on 16 vCPUs (AMD EPYC)."]}}